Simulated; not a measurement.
{"formula": "CuAl2", "space_group": "Fm-3m", "property": "surface energy and work function", "of": {"face": "(1 1 1)", "termination": "Al, with Cu at 0.83 Å beneath it as cut"}, "method": {"name": "r²SCAN on a slab", "program": "dft", "known_error": "In our r²SCAN tests, work functions were 0.2 eV too low on average and up to 0.7 (37 faces of 16 crystals), and five elements' mean surface energies within 21% of measurement; compounds' are untested."}, "notes": ["The surface stress is rough: in our test on one face of a metal, it went from 0.8 to 1.9 N/m with the mesh and the thickness.", "The cut breaks 21.1 Al–Al (2.87 Å) and 14.0 Cu–Al (2.48 Å) bonds per nm², for the two new faces together.", "The slab is bare and stoichiometric. A learned potential (PET-OMat) chose its cut and starting positions, from which r²SCAN relaxed it. A reconstruction may have been missed, and no other thickness was tried."], "caution": "The crystal's structure or ground state is in some doubt; see the notes after the results.", "structure": {"cell": {"a": 5.735}, "sites": [["Cu", "4a", 0, 0, 0], ["Al", "8c", 0.25, 0.25, 0.25]], "relaxed_in": "r²SCAN", "starting_structure": "a calculated one from the Materials Project", "slab": {"atoms": 15, "thickness_A": 16.6, "surface_cell": {"a": 4.05, "b": 4.05, "gamma": 120.0}}}, "values": {"surface_energy_J_per_m2": 1.42, "work_function_eV": 4.43, "tensile_surface_stress_averaged_over_directions_N_per_m": 0.4, "outer_atoms_move_out_from_slab_middle_A": {"Al": -0.12}}, "ground_state": {"method": "r²SCAN", "program": "dft", "energy_above_hull_meV_per_atom": 0, "magnetic_order": "none"}, "notes_on_the_results": {"notes": ["The remaining notes are on the crystal's structure and ground state.", "Learned potentials relaxed some other structures of this formula and put them higher, and DFT didn't calculate them, so one may still be lower."]}, "run_times": {"this_property": ["The learned potential PET-OMat, first guess at the structure, which DFT may not use (3 atoms): 8 s on 4 vCPUs (Intel Xeon).", "The learned potential PET-OMat, screening and relaxations of candidate slabs, 3 runs (at most 112 atoms): from 35 s (1 face) to 74 s (7 faces) on 16 vCPUs (AMD EPYC), summing to 2.4 min.", "r²SCAN relaxation in a fixed cell, 4 runs (cell with vacuum): from 8 s (15 atoms, 81 k-points, 4 steps) to 28 s (30 atoms, 49 k-points, 4 steps) on 16 vCPUs (AMD EPYC), summing to 69 s.", "r²SCAN single point, 6 runs: from 19 s (3 atoms, 4,508 k-points) to 59 s (3 atoms, 4,480 k-points) on 4 vCPUs, summing to 3.8 min.", "r²SCAN single point, 2 runs (cell with vacuum): 23 s (24 atoms, 140 k-points) and 41 s (30 atoms, 100 k-points) on 16 vCPUs (AMD EPYC).", "Together these used 90 vCPU-minutes.", "These runs were for 4 cuts of its faces together."]}}